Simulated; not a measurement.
{"formula": "BaLa2IrO6(O2)", "space_group": "P2/m", "property": "band gap and magnetic moments under pressure", "method": {"name": "r²SCAN, from cells of slightly less and more volume with the shape and atoms relaxed, at 0 K", "program": "dft", "known_error": "In our tests of r²SCAN on nine mostly stiff crystals without moments, the gap's dE/d ln V was on average 1.0 eV from the measured one and its dE/dP 7 meV per GPa, though a soft crystal's error per GPa can be many times that, and those tests say nothing of a magnet's slopes."}, "notes": ["The slopes leave out spin–orbit coupling, which can change them.", "The remaining notes are on the crystal's structure and ground state.", "With spin–orbit coupling a gap in r²SCAN is usually too narrow, so it needn't be nearer the real one than the gap without.", "The magnetic orders were compared without spin–orbit coupling, which is strong on Ir, and can change which is lowest.", "r²SCAN can choose the wrong magnetic order, or give one to a crystal that really has none."], "caution": "The crystal's structure or ground state is in some doubt; see the notes after the results.", "values": {"gap_slope_with_pressure_meV_per_GPa": -12.6, "gap_slope_with_log_volume_eV": 1.5, "least_direct_gap_slope_with_log_volume_eV": 1.52, "log_moment_slope_with_log_volume": 0.26, "hydrostatic_bulk_modulus_GPa": 120}, "structure": {"cell": {"a": 4.39, "b": 5.42, "c": 7.226, "beta": 107.24}, "sites": [["Ba", "1a", 0, 0, 0], ["La", "2n", 0.3352, 0.5, 0.7004], ["Ir", "1g", 0.5, 0, 0.5], ["O", "2m", 0.3911, 0, 0.742], ["O", "2n", 0.167, 0.5, 0.001], ["O", "4o", 0.2081, 0.2632, 0.3864]], "relaxed_in": "r²SCAN", "starting_structure": "a calculated one from the Alexandria database"}, "ground_state": {"method": "r²SCAN", "program": "dft", "energy_above_hull_meV_per_atom": 44, "band_gap_eV": 0.93, "band_gap_with_spin_orbit_eV": 0.76, "magnetic_order": "antiferromagnetic"}, "notes_on_the_results": {"notes": ["With 2% less and more volume (steps of 0.02 in ln V), and the shape and atoms relaxed, in the same magnetic order, the pressure changes by +2.53 and −2.26 GPa, which is a bulk modulus of 120 GPa. Each 1% of volume changes a by 0.37%, b by 0.24% and c by 0.37%, and the angles too.", "The r²SCAN gap changes by −31 meV when squeezed and by +29 meV when stretched, so dE/d ln V is 1.50 eV and dE/dP is −12.6 meV per GPa.", "The least direct gap changes by −31 meV when squeezed and by +29 meV when stretched, so its dE/d ln V is 1.52 eV and its dE/dP is −12.7 meV per GPa.", "The integral of the spin density's size, which is 0.24 μB per atom, changes by −0.54% when squeezed and by +0.51% when stretched, so d ln m/d ln V is 0.26.", "The remaining notes are on the crystal's structure and ground state.", "Without a U, the gap in r²SCAN of a compound with moments on an open d shell can be several times too narrow."]}, "run_times": {"this_property": ["r²SCAN relaxation in a fixed cell, 7 runs (24 atoms, 128 k-points, spin-polarised): from 33 s to 82 s (both of those: 4 steps) on 16 vCPUs (Intel Xeon), summing to 5.7 min.", "r²SCAN single point with band energies, 3 runs (24 atoms, 128 k-points, bands at 56 k-points, spin-polarised): 32 to 41 s each on 16 vCPUs (Intel Xeon), summing to 1.8 min.", "Together these used 2.0 vCPU-hours."]}}